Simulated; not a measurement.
{"property": "XPS core-level shifts at a defect", "host": "zinc-blende InP", "formula": "InP", "space_group": "F-43m", "defect": "a vacancy of P", "symbol": "v_P(+3)", "charge": 3, "series": ["Core-level shifts of the host's atoms around native defects in zinc-blende InP"], "method": "Every value is calculated by DFT, and not measured, in the plane-wave PAW program VASP 6.6.1. The cell has 216 sites, on a lattice from r²SCAN in our DFT code, with one mean-value k-point, a cutoff of 320 eV and the PAW files In and P_GW. The In that gets a hole has In_d instead, whose d shell is in the valence, both with the hole and without, but not in the relaxation or the table of atoms. The start is the lowest state of this charge in an earlier search of many sites, shapes and spins, in r²SCAN and HSE06. Its relaxation is in the meta-GGA r²SCAN, as a closed shell. That state's bonds, charges and core levels are used to choose at most three atoms, within 5.5 Å of the defect. On that structure, r²SCAN, the screened hybrid HSE06 and the GGA PBEsol give each one's binding energy as the difference of two total energies (ΔSCF), without and with a whole core hole. Its electron leaves the cell, the valence electrons relax, and the atoms and the other core electrons are held. The hole has no spin, and there is no spin–orbit coupling. Such an energy holds a constant of the PAW file, so only its shift is given, from a reference in the same supercell. Our own code aligns each cell with the perfect one by its far atoms' core levels, and takes out the potential of a charged defect's images, as Kumagai and Oba's point charges (Phys. Rev. B 89, 195205) in the crystal's calculated static permittivity. Bader charges are from critic2, with the smooth valence density summed in the whole density's basins, so they can differ from all-electron ones. The warm-ups start from neutral atoms' density, which in a charged cell draws a harmless warning from VASP's mixer (BRMIX).", "definitions": "A positive shift is to a higher binding energy. It's that between two peaks of one sample, with one Fermi level, in the limit of few defects. A defect that moves the Fermi level also moves all the peaks together, which isn't counted. A charged defect's own potential is counted, with no screening by free carriers or by a nearby defect of the other sign. The initial-state part is from the Kohn–Sham core level in the ground state, and the screening part is the rest, which is negative where the electrons screen the hole better than at the reference. The final state is the one that an SCF with a closed shell reached, and there are no satellites, widths or intensities. Few atoms lie beside a dilute defect, so a shift doesn't show that its peak could be seen. A small v is a vacancy.", "lab_check": "This method missed its lab check, whose mark was a mean miss of 25%. On 36 shifts of a host's atom with one or two known bonds changed, r²SCAN's mean miss was 0.63 eV, or 56% of the measured shifts' mean size (59% in HSE06 and 52% in PBEsol). Of the 34 that were measured at 0.3 eV or more, it gave 33 the right sign and 1 almost no shift, but it gave the smaller shift of Si–H in silicon the wrong sign. All are lines of O, C, Si, Ge or As, so no metal's line was checked, and none was measured at a lone defect in a bulk crystal. They are of the same bond at a surface, at an interface or in a film, where its strain, screening and charge differ. Our shift was too large in 13 of the 14 where our defect was charged (mostly O–H), and too small in 15 of the 22 where it was neutral. On 6 shifts between two forms of a guest, mostly in heavily doped or implanted samples, r²SCAN's mean miss was 2.55 eV (89%), with every sign right. Most of that miss is from two shifts in SiO₂ between forms of opposite charge, which it made about 2.5 times too large.", "known_error": "In our tests in r²SCAN, a cell about twice as large moved 35 shifts at 16 charged defects by a mean 0.02 eV (1.5% of their mean size) and at most 0.08, and 12 shifts at 6 neutral ones by a mean 0.04 eV (6%) and at most 0.15, at a deep defect in silicon. A cutoff of 600 eV with harder PAW files for the light elements moved 20 shifts by a mean 0.01 eV (0.7%). Like atoms' core levels in the perfect cells differ by up to 0.04 eV, and mostly by under 0.01, so a shift of under 0.1 eV means little. Searching 61 defects again, with three times the random moves, found a lower state at 7 of their 183 stable charges (4%).", "notes": ["With one k-point, atoms that should be alike beside a deep defect in silicon can differ in their places and shifts, and the most shifted of them is the one given. This host's narrow gap probably gives it the same error.", "In our tests on a few gas molecules, the frozen core of this PAW file for P made P 2p shifts about 8% larger than all-electron ΔSCF's in PySCF."], "lines": [{"line": "In 3d", "atom": "In2", "which": "the In whose bonds the defect changes most, or one of several such, which is on or near a site of its own, 3.1 Å from the nearest part of the defect", "neighbours_in_r²SCAN": "3 P at 2.49 Å", "Bader_charge_in_r²SCAN_e": 0.76, "against": "the line of In in the perfect crystal", "shift_eV": {"r²SCAN": 1.26, "HSE06": 1.34, "PBEsol": 1.17}, "agreement_between_methods": "The three methods agree on the sign. They span 0.17 eV, or 14% of their mean size.", "parts_in_r²SCAN_eV": {"initial_state": 1.29, "screening": -0.03}, "alignment_and_images_included_in_r²SCAN_eV": 0.48, "reference_sites_in_r²SCAN": [{"neighbours": "4 P at 2.56 Å", "Bader_charge_e": 0.82}]}, {"line": "P 2p", "atom": "P8", "which": "of the P at and around the defect, the one with the largest initial-state shift, which is on or near a site of its own, 4.2 Å from the nearest part of the defect", "neighbours_in_r²SCAN": "4 In at 2.49 to 2.61 Å", "Bader_charge_in_r²SCAN_e": -0.8, "against": "the line of P in the perfect crystal", "shift_eV": {"r²SCAN": 0.81, "HSE06": 0.84, "PBEsol": 0.76}, "agreement_between_methods": "The three methods agree on the sign. They span 0.08 eV, or 10% of their mean size.", "parts_in_r²SCAN_eV": {"initial_state": 0.83, "screening": -0.02}, "alignment_and_images_included_in_r²SCAN_eV": 0.47, "reference_sites_in_r²SCAN": [{"neighbours": "4 In at 2.56 Å", "Bader_charge_e": -0.82}]}], "structure_in_r²SCAN": {"shape": "A 4-fold site of P is empty.", "largest_force_eV_per_Å": 0.03, "triplet_above_the_closed_shell_at_this_structure_and_k_point_eV": 1.08, "nearest_and_most_shifted_atoms": {"columns": "atom, x, y and z (Å from the defect's middle), Bader charge (e), and initial-state shift (eV; In 3d and P 2p) from its own site in the perfect crystal, or for one of the defect's own atoms from its reference. The initial-state shifts of In are rough here, with the d shell frozen, which has moved them by up to 0.6 eV, or more than their size", "rows": ["In1 -1.801 -1.799 -1.801 +0.76 +1.30", "In2 1.800 -1.806 1.800 +0.76 +1.31", "In3 1.800 1.801 -1.806 +0.76 +1.30", "In4 -1.807 1.802 1.800 +0.76 +1.30", "P5 0.044 2.982 2.983 -0.80 +0.83", "P6 2.984 2.983 0.044 -0.80 +0.83", "P7 2.985 0.042 2.985 -0.80 +0.83", "P8 0.045 -2.985 -2.984 -0.80 +0.83", "P9 -2.984 -2.985 0.045 -0.80 +0.83", "P10 2.988 -0.046 -2.985 -0.80 +0.83", "P11 -2.985 -0.046 2.988 -0.80 +0.83", "P12 -2.986 0.046 -2.987 -0.80 +0.83", "P13 -0.047 2.988 -2.987 -0.80 +0.83", "P14 -2.987 2.988 -0.047 -0.80 +0.83", "P15 -0.045 -2.987 2.988 -0.80 +0.83", "P16 2.988 -2.987 -0.045 -0.80 +0.83"]}, "primitive_cell_Å": ["2.9534 -2.9534 0.0000", "-2.9534 0.0000 -2.9533", "2.9534 2.9534 0.0000"], "supercell_matrix": [[-3, -6, -3], [-3, 0, 3], [-3, 0, -3]], "nearest_image_Å": 17.7}, "run_times": ["r²SCAN relaxation in VASP, with core levels and a triplet's single point (215 atoms): 1,334 s on 16 vCPUs (AMD EPYC).", "r²SCAN relaxation of the perfect cell in VASP, with core levels (216 atoms): 286 s on 16 vCPUs (Intel Xeon).", "r²SCAN single point in VASP, and its Bader charges in critic2, 2 runs (215 to 216 atoms): 347 to 446 s each on 16 vCPUs (AMD EPYC, Intel Xeon).", "r²SCAN single points without a core hole and with each, in VASP, from a semilocal warm-up, 4 runs (215 to 216 atoms): 733 to 1,050 s each on 16 vCPUs (AMD EPYC, Intel Xeon).", "HSE06 single point without a core hole, in VASP, from a semilocal warm-up, 4 runs (215 to 216 atoms): 2,020 to 2,700 s each on 16 vCPUs (AMD EPYC).", "HSE06 single point with a core hole, in VASP, from a semilocal warm-up, 4 runs (215 to 216 atoms): 2,271 to 2,738 s each on 16 vCPUs (AMD EPYC).", "PBEsol single points without a core hole and with each, in VASP, from a semilocal warm-up, 4 runs (215 to 216 atoms): 291 to 674 s each on 16 vCPUs (AMD EPYC).", "PBEsol single point without a core hole, in VASP, from a semilocal warm-up (216 atoms): 126 s on 16 vCPUs (Intel Xeon)."]}